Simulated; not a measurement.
{"formula": "Ge2SbTe4", "space_group": "C2/m", "property": "surface energy and work function", "of": {"face": "(0 0 1)", "terminations": ["Ge, with Te at 1.19 Å beneath it as cut", "Te, with Sb at 0.26 Å beneath it as cut"]}, "method": {"name": "r²SCAN+rVV10 on a slab", "program": "dft", "known_error": "In our r²SCAN tests, work functions were 0.2 eV too low on average and up to 0.7 (37 faces of 16 crystals), and five elements' mean surface energies within 21% of measurement; compounds' are untested."}, "notes": ["The surface stress is rough: in our test on one face of a metal, it went from 0.8 to 1.9 N/m with the mesh and the thickness.", "The cut breaks 9.2 Ge–Te (3.03 to 3.07 Å) and 3.1 Sb–Te (3.07 Å) bonds per nm², for the two new faces together.", "The slab's two sides differ, so its energy and stress are their means, and any pair of numbers is in the order of the terminations.", "The slab is bare and stoichiometric. A learned potential (PET-OMat) chose its cut and starting positions, from which r²SCAN+rVV10 relaxed it, with its middle held. A reconstruction may have been missed, and no other thickness was tried.", "The values leave out spin–orbit coupling."], "caution": "Some of these results are doubtful; see the notes after them.", "structure": {"cell": {"a": 16.068, "b": 4.076, "c": 7.153, "beta": 115.79}, "sites": [["Ge", "4i", 0.2544, 0, 0.282], ["Sb", "2a", 0, 0, 0], ["Te", "4i", 0.1291, 0, 0.4662], ["Te", "4i", 0.3694, 0, 0.04]], "relaxed_in": "r²SCAN+rVV10", "starting_structure": "a calculated one from the Alexandria database", "slab": {"atoms": 14, "thickness_A": 12.9, "surface_cell": {"a": 4.08, "b": 8.29, "gamma": 75.8}}}, "values": {"mean_surface_energy_J_per_m2": 0.33, "work_function_eV": [4.8, 5.06], "mean_tensile_surface_stress_averaged_over_directions_N_per_m": 0.5, "outer_atoms_move_out_from_slab_middle_A": [{"Ge": -0.04}, {"Te": -0.12}]}, "ground_state": {"method": "r²SCAN+rVV10", "program": "dft", "energy_above_hull_meV_per_atom": 87, "magnetic_order": "none"}, "notes_on_the_results": {"notes": ["The atoms of so soft a crystal can stay where the learned potential left them, with forces under the limit, so the outer atoms' moves are unsure.", "Another cut of this face gives 0.35 J/m².", "Another cut of this face gives 0.35 J/m², as the mean of its two sides."]}, "run_times": {"this_property": ["The learned potential PET-OMat, first guess at the structure, which DFT may not use (7 atoms): 11 s on 4 vCPUs (AMD EPYC).", "The learned potential PET-OMat, screening and relaxations of candidate slabs, 3 runs (at most 112 atoms): from 39 s (1 face) to 3.6 min (15 faces) on 16 vCPUs, summing to 5.2 min.", "r²SCAN+rVV10 relaxation in a fixed cell (14 atoms, 45 k-points, cell with vacuum, 6 steps): 3.5 min on 4 vCPUs (Intel Xeon Platinum 8259CL).", "r²SCAN+rVV10 relaxation in a fixed cell, 4 runs (cell with vacuum): from 44 s (28 atoms, 25 k-points, 7 steps) to 3.0 min (28 atoms, 27 k-points, 9 steps) on 16 vCPUs, summing to 5.8 min.", "r²SCAN+rVV10 single point, 2 runs: 50 s (7 atoms, 1,078 k-points) and 2.0 min (14 atoms, 98 k-points, cell with vacuum) on 4 vCPUs.", "r²SCAN+rVV10 single point, 8 runs: from 35 s to 2.3 min (both of those: 28 atoms, 56 k-points, cell with vacuum) on 16 vCPUs, summing to 8.8 min.", "r²SCAN+rVV10 single point with band energies (28 atoms, 49 k-points, bands at 20 k-points, cell with vacuum): 61 s on 16 vCPUs (AMD EPYC).", "Together these used 6.0 vCPU-hours.", "These runs were for 5 cuts of its faces together."]}}